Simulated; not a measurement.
{"formula": "C2H14N6O6P2Zn", "space_group": "Fdd2", "property": "point defect", "of": {"defect": "O vacancy", "site_is_one_of": [["O", "16b", 0.0443, 0.0888, 0.0912], ["O", "16b", 0.0965, 0.224, 0.9908], ["O", "16b", 0.1184, 0.2281, 0.1672]]}, "method": {"name": "r²SCAN+rVV10 supercell at one k-point, searched from several starting structures in PBEsol, corrected for its size, and set against HSE06's band edges", "program": "VASP 6.6.1, with our DFT code for the band edges and the permittivity, and pydefect 0.10.1 for the correction", "known_error": "Seven anion vacancies' levels were 0.6 eV from measured ones on average; formation energies were 0.5 eV off for Schottky and Frenkel pairs, nearly all in halides, and a like calculation of neutral oxygen vacancies was 0.8 eV off."}, "notes": ["Charges from +2 to −2 were calculated, in a supercell of 124 atoms whose images lie 10.4 Å apart. There, at one mean-value k-point, away from Γ, VASP relaxed 15 defect structures with PBEsol, and then, with r²SCAN+rVV10, the best at each charge that the defect held. A relaxation stops, often at its first step in the second functional, once it is predicted to gain under 4 meV more in the first or 8 meV in the second, and that gain is counted. One that runs out of steps may have up to 50 meV left. The size correction (after Kumagai and Oba) uses a static permittivity of 4.3 to 5.2 by axis.", "Only the nearest neighbours are listed, so longer bonds may be left out.", "The remaining notes are on the crystal's structure and ground state.", "The gap in r²SCAN+rVV10 is typically 20 to 30% too narrow, by our tests."], "caution": "Some of these results are doubtful; see the notes after them.", "values": {"stable_charges": null, "transition_levels": null, "formation_energy_with_fermi_level_at_valence_band_top_eV": null, "formation_energy_with_fermi_level_in_mid_gap_eV": null}, "structure": {"cell": {"a": 11.465, "b": 14.993, "c": 14.33}, "sites": [["Zn", "8a", 0, 0, 0.0002], ["C", "16b", 0.1174, 0.1129, 0.5571], ["P", "16b", 0.1224, 0.1708, 0.0774], ["O", "16b", 0.0443, 0.0888, 0.0912], ["O", "16b", 0.0965, 0.224, 0.9908], ["O", "16b", 0.1184, 0.2281, 0.1672], ["N", "16b", 0.0365, 0.1142, 0.6238], ["N", "16b", 0.0553, 0.2968, 0.8068], ["N", "16b", 0.1202, 0.1762, 0.4923], ["H", "16b", -0.0042, 0.291, 0.7546], ["H", "16b", 0.0196, 0.3339, 0.1306], ["H", "16b", 0.012, 0.3889, 0.3219], ["H", "16b", 0.0435, 0.0691, 0.6759], ["H", "16b", 0.052, 0.2196, 0.4883], ["H", "16b", 0.0703, 0.423, 0.6899], ["H", "16b", 0.059, 0.2519, 0.8595]], "relaxed_in": "r²SCAN+rVV10", "starting_structure": "a measured one from the Crystallography Open Database"}, "ground_state": {"method": "r²SCAN+rVV10", "program": "our DFT code", "energy_above_hull_meV_per_atom": 67, "magnetic_order": "none"}, "notes_on_the_results": {"notes": ["The band edges are HSE06's, by our DFT code, 6.7 eV apart. Aligned by the mean electrostatic potential, HSE06's valence-band top lies 0.67 eV below r²SCAN+rVV10's, and its conduction-band bottom 0.50 eV above r²SCAN+rVV10's, whose gap is 5.54 eV with the supercell's settings. Unless it is said below, a deep level stays put while those edges move, so its depth changes by that edge's shift.", "The defect's levels aren't settled, since at a charge of +2 the whole cell rearranged.", "The study goes on without counting those runs of the defect, so none of the numbers below is settled. That leaves no calculated state at a charge of +2, though one there may be stable. It may lie far lower, so any formation energy below may be far too high, and any charge beyond those that were calculated is a guess. As the Fermi level rises through the gap, the defect's charge goes from +1 to 0, then −1, then −2. (+1/0) lies 1.45 eV above the valence-band top and 5.26 eV below the conduction-band bottom. (0/−1) lies 5.67 eV above the valence-band top and 1.04 eV below the conduction-band bottom. (−1/−2) lies 6.03 eV above the valence-band top and 0.68 eV below the conduction-band bottom.", "At a charge of +1, with one unpaired electron and 84% of the atoms' spin on one P and two O, its nearest P (at first 1.53 Å away) moves about 0.25 Å inwards. At a charge of 0, its nearest P (at first 1.53 Å away) moves about 0.2 Å inwards. At a charge of −1, with one unpaired electron and 61% of the atoms' spin on one Zn, one O atom nearby moves 1.7 Å, to lie between two empty sites, and then has 1 P at 1.53 Å and 3 H at 1.83 Å. At a charge of −2, one O atom nearby moves 1.4 Å away from the site, and then has 1 P at 1.50 Å and 1 H at 1.70 Å.", "Formation energy, not settled: 1.51 eV with the Fermi level in mid-gap (0.06 eV at the valence-band top and −0.21 eV at the conduction-band bottom), with a chemical potential, counted from the element at 0 K, of −2.79 eV for O, in equilibrium with elemental C, solid C₃H₆N₆, solid ZnP₂N₄ (structure by analogy), solid (NH₄)₄P₂O₇ from the Materials Project, solid NH₄Zn(NH₃)PO₄ and solid NH₄PO₂N₂H₄ from the Materials Project. By these energies the crystal can't form from H₂, N₂ and O₂ at 1000 K and 1 bar (−0.71 eV for H, −1.03 eV for N and −1.10 eV for O), so, of the growths that its competing phases allow, the one that needs the least of those gases is taken, whether or not it is the best. Under the conditions that favour it least, it costs 0.05 eV more. Where the energy is below zero, the defect would form until it had moved the Fermi level. These energies put the crystal 66 meV per atom above its competing phases of other formulas, so it is taken as level with them, which narrows the chemical potentials' range or fixes them.", "At a charge of +1 the defect can capture an electron from the conduction-band bottom, which frees 5.26 eV. Its luminescence isn't settled, since its levels aren't, so these numbers are only for information. The atoms then move, by 10.5 amu^½ Å in mass-weighted distance, and give 2.52 eV to phonons, so the emission peaks at 2.73 eV. Of that relaxation, 0.35 eV is the correction for the cell's size, mostly for the ions' polarisation beyond it. The motion and its forces are only those within the cell. By the forces that set off that motion, the phonons' mean energy is 74 meV, and so the Huang–Rhys factor is 34. That makes the band 1.01 eV wide at half its height in the cold, and 1.08 eV at 300 K. The two states' parabolas cross 0.74 eV up, which is the classical barrier to capture without light. Any error in HSE06's gap passes into these energies.", "At a charge of +2 at least one starting structure didn't settle, or rearranged the whole cell, and is left out. It didn't settle on every site, so a lower one may have been missed.", "These further numbers aren't settled. A state at a charge of +2 isn't counted, since the whole cell rearranged. If it is counted, then by r²SCAN+rVV10's own states, at +2, +1, 0, −1 and −2, (+2/0) lies 2.35 eV above the valence-band top."]}, "run_times": {"this_property": ["Our DFT code, r²SCAN single point (62 atoms, 16 k-points): 27 s on 4 vCPUs (AMD EPYC).", "Our DFT code, r²SCAN single point (62 atoms, 4×4×4 k-mesh): 22 s on 16 vCPUs (AMD EPYC).", "Our DFT code, r²SCAN single point with band energies, 2 runs (62 atoms, 16 k-points): 14 s (bands at 4 k-points) and 43 s (bands at 48 k-points) on 16 vCPUs (AMD EPYC).", "Our DFT code, HSE06 single point (62 atoms, 2×2×2 k-mesh): 85 s on 16 vCPUs (AMD EPYC).", "Our DFT code, r²SCAN single point with band energies (62 atoms, 32 k-points, bands at 4 k-points): 11 s on 16 vCPUs (AMD EPYC).", "Our DFT code, r²SCAN DFPT Γ-point phonons, permittivity and Born charges with their ground state (62 atoms, 16 k-points, further k-points of its own for the field's response): 4.0 min on 16 vCPUs (Intel Xeon).", "pydefect, finite-size charge corrections, 21 runs: 2 to 3 s each on 4 vCPUs, summing to 48 s.", "Its runs, timed or not, include those on the perfect crystal, and any on an element, but not those behind its hull of competing phases."]}}